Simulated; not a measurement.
{"material": "ScPt on H-terminated diamond(111)", "family": "contacts to diamond", "design": {"semiconductor": "diamond", "face": "(111)", "contact": "ScPt", "termination": "H"}, "name": "ScPt on H-terminated diamond(111)", "semiconductor": "diamond", "semiconductor_face": "(111)", "contact": "ScPt", "contact_structure": "relaxed from COD 1523662", "contact_space_group": "Pm-3m", "spin": "none, so any magnetic order is left out", "terminating_element": "H", "segregated_element": null, "method": "Periodic cells of alternating semiconductor and contact, each with two interfaces and its own orientation of the contact, which takes the strain. The learned potential PET-MAD chose each cell's endings and arrangement. Our DFT code then relaxed all but the semiconductor's middle in r²SCAN (PAW, 480 eV). A barrier joins r²SCAN's Fermi level to the bulk's HSE06 band edges through the electrostatic potential in that middle, with spin–orbit coupling in the valence edge. It and the interface energy are means of the cell's two interfaces. The interface energy is against the bulk semiconductor and the strained contact, whose strain energy is the learned potential's, at the chemical potentials given, which are in the middle of any range that is left free, and against the pure element for any added atoms. That with no reservoir has each cell at the potentials that favour it least, of those that the two crystals allow. A relaxation has settled once its forces are under 0.12 eV/Å and the next step promises under 0.03 eV, or once they are under 0.35 eV/Å and two steps have gained under 0.03 eV.", "check_against_measurements": {"summary": "This method failed its comparison with measurements on such contacts. Against published hole barriers of 38 contacts on bare or terminated diamond, it was 0.62 eV off (root mean square), and 0.31 eV too high on average. The difference between two contacts or terminations was 0.66 eV off, which ties with the 0.67 eV of predicting none. Compounds and interface energies are unchecked. That comparison came before terminated faces were made to keep their order, and a rerun of most of those cases was no better. The calculated gap is 5.30 eV, against a measured 5.47 (as quoted by Baumann and Nemanich, Journal of Applied Physics 83, 2072, 1998). So these values are this method's, and aren't known to be a real contact's.", "properties": {}}, "notes": ["every interface is clean and at 0 K; the search lets the outer 3 to 4 Å of each crystal mix, which for a reactive metal can take up most or all of the contact, as that may be only 11 Å thick", "the search is short and can miss the lowest arrangement, and the barriers have no image lowering or band bending", "the k-mesh is shifted to leave out the zone's centre, so states at a band's very edge aren't sampled; a negative barrier means that the Fermi level lies in the band, and its size is rough", "VASP supplied the band edges' small steps from the k-mesh to the true extrema, and the spin–orbit shift", "each face has one terminating atom for each of its outer atoms, and the search favoured arrangements that keep that layer on it under the contact"], "electron_barrier_eV": 4.2, "hole_barrier_eV": 1.09, "hse06_band_gap_eV": 5.3, "interface_energy_J_per_m2": 0.06, "interface_energy_with_no_reservoir_J_per_m2": 0.06, "values_are": "means over the cells", "cells_without_a_result": 0, "barrier_standard_error_eV": 0.1, "barrier_standard_error_is": "from the 0.14 eV by which such a contact's cells usually scatter", "chemical_potentials_against_the_elements_eV": {"C": 0.0, "Sc": -1.32, "Pt": -1.32}, "cells": [{"contact_face": "(110)", "contact_strains_percent": [2.2, -6.1], "area_angstrom2": 43.9, "formula": "C160H16Pt18Sc18", "electron_barrier_eV": 4.16, "hole_barrier_eV": 1.14, "interface_energy_J_per_m2": 0.06, "k_mesh": [6, 4, 1], "largest_force_eV_per_angstrom": 0.182, "relaxation_settled": true, "thickest_mixed_layer_angstrom": 0.0, "contact_atoms": 36, "contact_atoms_over_3.6_angstrom_from_the_semiconductors": 36, "structure_from_the_learned_potential": {"lattice_angstrom": [[0.0, 4.361, 0.0], [-10.071, 0.0, 0.0], [-0.443, -1.628, 38.49]], "species": ["Sc", "Sc", "Sc", "Pt", "Pt", "Pt", "Pt", "Pt", "Pt", "Sc", "Sc", "Sc", "H", "H", "H", "H", "H", "H", "H", "H", "C", "C", "C", "C", "C", "C", "C", "C", "C", "C", "C", "C", "C", "C", "C", "C", "C", "C", "C", "C", "C", "C", "C", "C", "C", "C", "C", "C", "C", "C", "C", "C", "C", "C", "C", "C", "C", "C", "C", "C", "C", "C", "C", "C", "C", "C", "C", "C", "C", "C", "C", "C", "C", "C", "C", "C", "C", "C", "C", "C", "C", "C", "C", "C", "C", "C", "C", "C", "C", "C", "C", "C", "C", "C", "C", "C", "C", "C", "C", "C", "C", "C", "C", "C", "C", "C", "C", "C", "C", "C", "C", "C", "C", "C", "C", "C", "C", "C", "C", "C", "C", "C", "C", "C", "C", "C", "C", "C", "C", "C", "C", "C", "C", "C", "C", "C", "C", "C", "C", "C", "C", "C", "C", "C", "C", "C", "C", "C", "C", "C", "C", "C", "C", "C", "C", "C", "C", "C", "C", "C", "C", "C", "C", "C", "C", "C", "C", "C", "C", "C", "C", "C", "C", "C", "C", "C", "C", "C", "C", "C", "H", "H", "H", "H", "H", "H", "H", "H", "Sc", "Sc", "Sc", "Pt", "Pt", "Pt", "Pt", "Pt", "Pt", "Sc", "Sc", "Sc", "Sc", "Sc", "Sc", "Pt", "Pt", "Pt", "Sc", "Sc", "Sc", "Pt", "Pt", "Pt"], "cartesian_positions_angstrom": [[-9.228, 0.3, -16.742], [-5.874, 0.299, -16.743], [-2.515, 0.3, -16.742], [-0.841, 2.481, -16.724], [-7.553, 2.48, -16.717], [-4.196, 2.481, -16.723], [-0.838, 0.299, -14.642], [-4.191, 0.299, -14.641], [-7.549, 0.296, -14.632], [-9.23, 2.477, -14.272], [-5.869, 2.476, -14.271], [-2.514, 2.477, -14.25], [-5.03, 4.374, -11.606], [-7.554, 0.01, -11.608], [-10.071, 4.368, -11.608], [-1.247, 2.173, -11.608], [-8.805, 2.171, -11.607], [-6.313, 2.169, -11.603], [-3.784, 2.17, -11.608], [-2.516, 0.014, -11.606], [-7.552, 4.365, -10.504], [-5.036, 4.366, -10.501], [-10.071, 4.367, -10.503], [-2.519, 4.365, -10.501], [-1.259, 2.186, -10.498], [-8.814, 2.187, -10.495], [-3.777, 2.186, -10.498], [-6.295, 2.184, -10.491], [-2.517, 2.911, -10.02], [-10.072, 2.914, -10.021], [-1.261, 0.731, -10.019], [-5.036, 2.914, -10.02], [-7.553, 2.912, -10.017], [-3.777, 0.733, -10.021], [-6.293, 0.729, -10.017], [-8.81, 0.73, -10.016], [-2.517, 2.91, -8.469], [-1.263, 0.732, -8.471], [-3.778, 0.736, -8.472], [-6.295, 0.735, -8.472], [-10.072, 2.916, -8.472], [-5.038, 2.916, -8.472], [-8.812, 0.729, -8.469], [-7.554, 2.916, -8.468], [-1.258, 3.641, -7.959], [-3.778, 3.642, -7.962], [-5.037, 1.463, -7.959], [-6.295, 3.643, -7.956], [-2.519, 1.459, -7.959], [-8.815, 3.638, -7.957], [-7.554, 1.46, -7.957], [-10.073, 1.461, -7.964], [-2.521, 1.458, -6.42], [-6.296, 3.64, -6.418], [-7.554, 1.459, -6.418], [-1.262, 3.636, -6.418], [-5.032, 1.462, -6.417], [-3.776, 3.635, -6.421], [-8.812, 3.639, -6.42], [0.001, 1.46, -6.421], [-8.811, 2.186, -5.903], [-5.034, 4.366, -5.907], [-6.295, 2.187, -5.902], [-10.072, 4.366, -5.906], [-1.262, 2.182, -5.906], [-2.52, 4.366, -5.904], [-3.773, 2.186, -5.9], [-7.555, 4.367, -5.903], [-7.551, 0.005, -4.365], [-3.776, 2.183, -4.362], [0.0, -0.001, -4.365], [-1.259, 2.183, -4.366], [-5.035, 0.0, -4.367], [-2.518, 4.364, -4.365], [-6.296, 2.184, -4.362], [-8.813, 2.182, -4.364], [-3.777, 0.729, -3.852], [-5.036, 2.91, -3.85], [-1.259, 0.73, -3.852], [-2.517, 2.91, -3.851], [-8.811, 0.729, -3.85], [-0.001, 2.907, -3.85], [-6.292, 0.728, -3.85], [-7.556, 2.913, -3.851], [-3.777, 0.727, -2.313], [-5.036, 2.907, -2.313], [-1.259, 0.727, -2.313], [-2.518, 2.907, -2.313], [-8.812, 0.727, -2.313], [0.0, 2.907, -2.313], [-6.294, 0.727, -2.313], [-7.553, 2.907, -2.313], [-2.518, 1.454, -1.799], [-3.777, 3.634, -1.799], [0.0, 1.454, -1.799], [-1.259, 3.634, -1.799], [-7.553, 1.454, -1.799], [-8.812, 3.634, -1.799], [-5.036, 1.454, -1.799], [-6.294, 3.634, -1.799], [-2.518, 1.454, -0.257], [-3.777, 3.634, -0.257], [0.0, 1.454, -0.257], [-1.259, 3.634, -0.257], [-7.553, 1.454, -0.257], [-8.812, 3.634, -0.257], [-5.036, 1.454, -0.257], [-6.294, 3.634, -0.257], [-1.259, 2.18, 0.257], [-2.518, 4.361, 0.257], [-8.812, 2.18, 0.257], [0.0, 4.361, 0.257], [-6.294, 2.18, 0.257], [-7.553, 4.361, 0.257], [-3.777, 2.18, 0.257], [-5.036, 4.361, 0.257], [-1.259, 2.18, 1.799], [-2.518, 4.361, 1.799], [-8.812, 2.18, 1.799], [0.0, 4.361, 1.799], [-6.294, 2.18, 1.799], [-7.553, 4.361, 1.799], [-3.777, 2.18, 1.799], [-5.036, 4.361, 1.799], [0.0, 2.907, 2.313], [-1.259, 0.727, 2.313], [-7.553, 2.907, 2.313], [-8.812, 0.727, 2.313], [-5.036, 2.907, 2.313], [-6.294, 0.727, 2.313], [-2.518, 2.907, 2.313], [-3.777, 0.727, 2.313], [0.002, 2.908, 3.849], [-1.258, 0.727, 3.85], [-7.552, 2.906, 3.85], [-8.809, 0.73, 3.85], [-5.035, 2.906, 3.85], [-6.297, 0.728, 3.852], [-2.518, 2.911, 3.85], [-3.777, 0.727, 3.851], [-1.258, 3.634, 4.361], [-3.778, 3.634, 4.364], [-10.069, 1.455, 4.362], [-6.294, 3.634, 4.36], [-8.81, 3.636, 4.36], [-7.553, 1.455, 4.366], [-2.518, 1.456, 4.362], [-5.037, 1.454, 4.365], [-1.254, 3.637, 5.902], [-8.806, 3.633, 5.903], [-3.776, 3.634, 5.904], [0.004, 1.452, 5.904], [-6.289, 3.635, 5.902], [-2.513, 1.452, 5.904], [-7.548, 1.454, 5.905], [-5.031, 1.453, 5.906], [-2.516, 4.358, 6.42], [-10.064, -0.002, 6.42], [-1.255, 2.182, 6.416], [-7.548, 0.0, 6.418], [-8.807, 2.179, 6.42], [-6.29, 2.181, 6.419], [-3.772, 2.18, 6.418], [-5.033, 0.001, 6.423], [-2.513, 4.362, 7.966], [-1.256, 2.179, 7.961], [-10.064, 0.002, 7.964], [-7.549, 0.003, 7.963], [-8.806, 2.18, 7.967], [-3.773, 2.179, 7.964], [-6.29, 2.184, 7.968], [-5.03, 0.003, 7.968], [0.003, 2.907, 8.436], [-7.548, 2.911, 8.445], [-2.514, 2.907, 8.44], [-8.807, 0.728, 8.451], [-1.253, 0.727, 8.447], [-5.03, 2.909, 8.444], [-6.29, 0.729, 8.447], [-3.771, 0.728, 8.45], [-8.802, 0.731, 9.555], [-0.01, 2.903, 9.549], [-1.252, 0.725, 9.551], [-2.5, 2.906, 9.552], [-7.556, 2.91, 9.555], [-5.022, 2.91, 9.554], [-6.289, 0.732, 9.551], [-3.772, 0.725, 9.554], [-6.317, 3.023, 12.218], [-2.962, 3.023, 12.243], [-9.673, 3.023, 12.243], [-1.284, 0.844, 12.61], [-4.645, 0.845, 12.618], [-7.992, 0.845, 12.618], [-1.285, 3.024, 14.684], [-4.643, 3.024, 14.689], [-7.998, 3.025, 14.691], [-9.676, 0.844, 14.718], [-6.318, 0.844, 14.718], [-2.961, 0.844, 14.718], [-6.318, 3.032, 17.06], [-9.676, 3.032, 17.058], [-2.961, 3.032, 17.059], [-4.641, 0.854, 17.062], [-7.998, 0.854, 17.061], [-1.284, 0.854, 17.065], [-6.317, 0.856, 19.402], [-9.673, 0.856, 19.402], [-2.96, 0.856, 19.401], [-4.639, 3.04, 19.408], [-7.996, 3.04, 19.402], [-1.282, 3.04, 19.408]]}, "structure_relaxed_in_r2scan": {"lattice_angstrom": [[0.0, 4.361, 0.0], [-10.071, 0.0, 0.0], [-0.438, -1.617, 38.607]], "species": ["Sc", "Sc", "Sc", "Pt", "Pt", "Pt", "Pt", "Pt", "Pt", "Sc", "Sc", "Sc", "H", "H", "H", "H", "H", "H", "H", "H", "C", "C", "C", "C", "C", "C", "C", "C", "C", "C", "C", "C", "C", "C", "C", "C", "C", "C", "C", "C", "C", "C", "C", "C", "C", "C", "C", "C", "C", "C", "C", "C", "C", "C", "C", "C", "C", "C", "C", "C", "C", "C", "C", "C", "C", "C", "C", "C", "C", "C", "C", "C", "C", "C", "C", "C", "C", "C", "C", "C", "C", "C", "C", "C", "C", "C", "C", "C", "C", "C", "C", "C", "C", "C", "C", "C", "C", "C", "C", "C", "C", "C", "C", "C", "C", "C", "C", "C", "C", "C", "C", "C", "C", "C", "C", "C", "C", "C", "C", "C", "C", "C", "C", "C", "C", "C", "C", "C", "C", "C", "C", "C", "C", "C", "C", "C", "C", "C", "C", "C", "C", "C", "C", "C", "C", "C", "C", "C", "C", "C", "C", "C", "C", "C", "C", "C", "C", "C", "C", "C", "C", "C", "C", "C", "C", "C", "C", "C", "C", "C", "C", "C", "C", "C", "C", "C", "C", "C", "C", "C", "H", "H", "H", "H", "H", "H", "H", "H", "Sc", "Sc", "Sc", "Pt", "Pt", "Pt", "Pt", "Pt", "Pt", "Sc", "Sc", "Sc", "Sc", "Sc", "Sc", "Pt", "Pt", "Pt", "Sc", "Sc", "Sc", "Pt", "Pt", "Pt"], "cartesian_positions_angstrom": [[-9.236, 0.3, -16.857], [-5.879, 0.3, -16.857], [-2.522, 0.3, -16.859], [-0.843, 2.481, -16.844], [-7.557, 2.481, -16.842], [-4.2, 2.481, -16.845], [-0.843, 0.3, -14.739], [-4.2, 0.3, -14.74], [-7.557, 0.3, -14.737], [-9.235, 2.481, -14.405], [-5.879, 2.481, -14.406], [-2.522, 2.481, -14.408], [-5.028, 4.363, -11.615], [-7.551, 0.002, -11.616], [-10.072, 4.36, -11.616], [-1.248, 2.179, -11.618], [-8.804, 2.174, -11.618], [-6.303, 2.172, -11.618], [-3.781, 2.179, -11.617], [-2.518, 0.001, -11.615], [-7.552, 4.362, -10.512], [-5.034, 4.362, -10.511], [-10.07, 4.363, -10.512], [-2.518, 4.362, -10.511], [-1.257, 2.184, -10.51], [-8.812, 2.184, -10.508], [-3.778, 2.183, -10.509], [-6.294, 2.179, -10.509], [-2.517, 2.908, -10.027], [-10.071, 2.911, -10.027], [-1.258, 0.729, -10.024], [-5.037, 2.909, -10.027], [-7.551, 2.91, -10.027], [-3.776, 0.73, -10.023], [-6.294, 0.725, -10.024], [-8.81, 0.728, -10.026], [-2.517, 2.907, -8.477], [-1.26, 0.73, -8.476], [-3.777, 0.729, -8.475], [-6.294, 0.729, -8.476], [-10.07, 2.91, -8.478], [-5.036, 2.909, -8.477], [-8.811, 0.729, -8.477], [-7.553, 2.908, -8.476], [-1.258, 3.637, -7.967], [-3.776, 3.636, -7.964], [-5.036, 1.456, -7.964], [-6.294, 3.636, -7.963], [-2.518, 1.454, -7.963], [-8.812, 3.636, -7.965], [-7.553, 1.454, -7.962], [-10.071, 1.456, -7.966], [-2.52, 1.456, -6.424], [-6.294, 3.635, -6.421], [-7.551, 1.458, -6.42], [-1.259, 3.636, -6.424], [-5.033, 1.458, -6.422], [-3.777, 3.635, -6.422], [-8.811, 3.637, -6.423], [-0.001, 1.459, -6.424], [-8.812, 2.182, -5.909], [-5.035, 4.364, -5.907], [-6.293, 2.182, -5.906], [-10.071, 4.366, -5.911], [-1.262, 2.182, -5.91], [-2.519, 4.364, -5.909], [-3.774, 2.183, -5.907], [-7.552, 4.365, -5.908], [-7.552, 0.001, -4.366], [-3.778, 2.183, -4.367], [0.001, 0.001, -4.368], [-1.259, 2.184, -4.369], [-5.035, -0.002, -4.364], [-2.518, 4.361, -4.366], [-6.296, 2.184, -4.364], [-8.813, 2.184, -4.367], [-3.776, 0.73, -3.853], [-5.036, 2.906, -3.851], [-1.259, 0.731, -3.854], [-2.519, 2.907, -3.853], [-8.81, 0.731, -3.853], [-0.001, 2.907, -3.852], [-6.293, 0.73, -3.853], [-7.556, 2.908, -3.852], [-3.777, 0.727, -2.313], [-5.036, 2.907, -2.313], [-1.259, 0.727, -2.313], [-2.518, 2.907, -2.313], [-8.812, 0.727, -2.313], [0.0, 2.907, -2.313], [-6.294, 0.727, -2.313], [-7.553, 2.907, -2.313], [-2.518, 1.454, -1.799], [-3.777, 3.634, -1.799], [0.0, 1.454, -1.799], [-1.259, 3.634, -1.799], [-7.553, 1.454, -1.799], [-8.812, 3.634, -1.799], [-5.036, 1.454, -1.799], [-6.294, 3.634, -1.799], [-2.518, 1.454, -0.257], [-3.777, 3.634, -0.257], [0.0, 1.454, -0.257], [-1.259, 3.634, -0.257], [-7.553, 1.454, -0.257], [-8.812, 3.634, -0.257], [-5.036, 1.454, -0.257], [-6.294, 3.634, -0.257], [-1.259, 2.18, 0.257], [-2.518, 4.361, 0.257], [-8.812, 2.18, 0.257], [0.0, 4.361, 0.257], [-6.294, 2.18, 0.257], [-7.553, 4.361, 0.257], [-3.777, 2.18, 0.257], [-5.036, 4.361, 0.257], [-1.259, 2.18, 1.799], [-2.518, 4.361, 1.799], [-8.812, 2.18, 1.799], [0.0, 4.361, 1.799], [-6.294, 2.18, 1.799], [-7.553, 4.361, 1.799], [-3.777, 2.18, 1.799], [-5.036, 4.361, 1.799], [0.0, 2.907, 2.313], [-1.259, 0.727, 2.313], [-7.553, 2.907, 2.313], [-8.812, 0.727, 2.313], [-5.036, 2.907, 2.313], [-6.294, 0.727, 2.313], [-2.518, 2.907, 2.313], [-3.777, 0.727, 2.313], [-0.001, 2.908, 3.852], [-1.259, 0.729, 3.853], [-7.551, 2.907, 3.853], [-8.812, 0.729, 3.853], [-5.032, 2.906, 3.852], [-6.294, 0.727, 3.854], [-2.518, 2.909, 3.851], [-3.774, 0.729, 3.852], [-1.259, 3.635, 4.364], [-3.775, 3.636, 4.366], [-10.072, 1.456, 4.366], [-6.291, 3.633, 4.366], [-8.812, 3.635, 4.365], [-7.553, 1.454, 4.37], [-2.516, 1.457, 4.365], [-5.034, 1.453, 4.368], [-1.254, 3.636, 5.907], [-8.81, 3.632, 5.91], [-3.773, 3.636, 5.91], [0.0, 1.455, 5.91], [-6.289, 3.634, 5.91], [-2.514, 1.453, 5.908], [-7.55, 1.455, 5.913], [-5.029, 1.453, 5.911], [-2.513, 4.361, 6.422], [-10.067, 0.001, 6.422], [-1.259, 2.182, 6.42], [-7.55, -0.001, 6.42], [-8.811, 2.179, 6.424], [-6.288, 2.179, 6.423], [-3.771, 2.182, 6.42], [-5.031, 0.001, 6.424], [-2.514, 4.362, 7.97], [-1.256, 2.18, 7.97], [-10.068, 0.002, 7.969], [-7.551, 0.002, 7.968], [-8.808, 2.181, 7.973], [-3.772, 2.181, 7.969], [-6.29, 2.182, 7.972], [-5.031, 0.003, 7.972], [0.002, 2.908, 8.449], [-7.549, 2.909, 8.452], [-2.514, 2.907, 8.455], [-8.81, 0.728, 8.457], [-1.255, 0.728, 8.458], [-5.03, 2.908, 8.454], [-6.292, 0.728, 8.459], [-3.771, 0.729, 8.459], [-8.801, 0.732, 9.56], [-0.004, 2.904, 9.559], [-1.253, 0.73, 9.562], [-2.504, 2.901, 9.565], [-7.553, 2.906, 9.56], [-5.028, 2.905, 9.562], [-6.291, 0.734, 9.563], [-3.777, 0.732, 9.563], [-6.316, 3.023, 12.344], [-2.96, 3.022, 12.339], [-9.674, 3.022, 12.338], [-1.282, 0.842, 12.673], [-4.639, 0.842, 12.675], [-7.996, 0.842, 12.674], [-1.282, 3.022, 14.776], [-4.638, 3.022, 14.779], [-7.996, 3.022, 14.777], [-9.674, 0.843, 14.791], [-6.318, 0.843, 14.793], [-2.96, 0.843, 14.791], [-6.317, 3.03, 17.109], [-9.673, 3.03, 17.109], [-2.959, 3.03, 17.11], [-4.637, 0.849, 17.117], [-7.996, 0.849, 17.118], [-1.281, 0.849, 17.116], [-6.317, 0.86, 19.429], [-9.674, 0.86, 19.429], [-2.959, 0.86, 19.429], [-4.639, 3.042, 19.421], [-7.996, 3.042, 19.422], [-1.281, 3.042, 19.421]]}}, {"contact_face": "(110)", "contact_strains_percent": [-4.2, -6.1], "area_angstrom2": 54.9, "formula": "C200H20Pt24Sc24", "electron_barrier_eV": 4.25, "hole_barrier_eV": 1.05, "interface_energy_J_per_m2": 0.05, "k_mesh": [6, 2, 1], "largest_force_eV_per_angstrom": 0.237, "relaxation_settled": true, "thickest_mixed_layer_angstrom": 0.0, "contact_atoms": 48, "contact_atoms_over_3.6_angstrom_from_the_semiconductors": 48, "structure_from_the_learned_potential": {"lattice_angstrom": [[0.0, 4.361, 0.0], [-12.589, 0.0, 0.0], [-5.067, -2.035, 39.24]], "species": ["Sc", "Sc", "Sc", "Sc", "Pt", "Pt", "Pt", "Pt", "Pt", "Pt", "Pt", "Pt", "Sc", "Sc", "Sc", "Sc", "H", "H", "H", "H", "H", "H", "H", "H", "H", "H", "C", "C", "C", "C", "C", "C", "C", "C", "C", "C", "C", "C", "C", "C", "C", "C", "C", "C", "C", "C", "C", "C", "C", "C", "C", "C", "C", "C", "C", "C", "C", "C", "C", "C", "C", "C", "C", "C", "C", "C", "C", "C", "C", "C", "C", "C", "C", "C", "C", "C", "C", "C", "C", "C", "C", "C", "C", "C", "C", "C", "C", "C", "C", "C", "C", "C", "C", "C", "C", "C", "C", "C", "C", "C", "C", "C", "C", "C", "C", "C", "C", "C", "C", "C", "C", "C", "C", "C", "C", "C", "C", "C", "C", "C", "C", "C", "C", "C", "C", "C", "C", "C", "C", "C", "C", "C", "C", "C", "C", "C", "C", "C", "C", "C", "C", "C", "C", "C", "C", "C", "C", "C", "C", "C", "C", "C", "C", "C", "C", "C", "C", "C", "C", "C", "C", "C", "C", "C", "C", "C", "C", "C", "C", "C", "C", "C", "C", "C", "C", "C", "C", "C", "C", "C", "C", "C", "C", "C", "C", "C", "C", "C", "C", "C", "C", "C", "C", "C", "C", "C", "C", "C", "C", "C", "C", "C", "C", "C", "C", "C", "C", "C", "C", "C", "C", "C", "C", "C", "C", "C", "C", "C", "C", "C", "C", "C", "C", "C", "C", "C", "H", "H", "H", "H", "H", "H", "H", "H", "H", "H", "Sc", "Sc", "Sc", "Sc", "Pt", "Pt", "Pt", "Pt", "Pt", "Pt", "Pt", "Pt", "Sc", "Sc", "Sc", "Sc", "Sc", "Sc", "Sc", "Sc", "Pt", "Pt", "Pt", "Pt", "Sc", "Sc", "Sc", "Sc", "Pt", "Pt", "Pt", "Pt"], "cartesian_positions_angstrom": [[-10.978, 2.566, -16.996], [-1.546, 2.566, -16.996], [-7.83, 2.566, -16.988], [-4.691, 2.566, -16.987], [0.029, 0.387, -16.708], [-9.409, 0.388, -16.696], [-3.12, 0.387, -16.69], [-6.264, 0.387, -16.678], [0.033, 2.563, -14.724], [-9.41, 2.566, -14.713], [-3.11, 2.565, -14.709], [-6.26, 2.563, -14.697], [-4.684, 0.381, -14.285], [-7.835, 0.382, -14.288], [-1.535, 0.381, -14.295], [-10.984, 0.382, -14.3], [0.003, 4.362, -11.611], [-6.292, 2.202, -11.604], [-11.328, 2.193, -11.612], [-10.049, -0.016, -11.606], [-8.812, 2.193, -11.606], [-7.539, 4.35, -11.603], [-5.057, 4.343, -11.606], [-2.531, 4.343, -11.607], [-1.262, 2.202, -11.612], [-3.785, 2.188, -11.611], [-6.299, 2.188, -10.5], [-11.33, 2.188, -10.507], [-8.813, 2.186, -10.502], [-1.261, 2.184, -10.507], [-0.004, 4.368, -10.501], [-3.784, 2.185, -10.506], [-10.072, 0.006, -10.496], [-7.556, 4.364, -10.491], [-2.522, 0.001, -10.496], [-5.041, 0.007, -10.494], [-8.812, 0.735, -10.015], [-1.264, 0.732, -10.021], [-3.779, 0.733, -10.018], [-5.039, 2.913, -10.02], [-11.333, 0.735, -10.022], [-12.592, 2.912, -10.026], [-10.072, 2.913, -10.02], [-2.521, 2.906, -10.024], [-6.299, 0.737, -10.016], [-7.556, 2.909, -10.016], [-5.038, 2.909, -8.47], [-8.813, 0.729, -8.463], [-10.076, 2.912, -8.471], [-2.523, 2.91, -8.474], [-11.329, 0.735, -8.47], [-0.007, 2.911, -8.477], [-3.781, 0.731, -8.468], [-7.551, 2.913, -8.47], [-1.262, 0.734, -8.47], [-6.296, 0.736, -8.465], [-12.59, 1.46, -7.958], [-3.781, 3.637, -7.958], [-7.557, 1.461, -7.953], [-5.036, 1.458, -7.949], [-11.337, 3.639, -7.963], [-2.522, 1.457, -7.954], [-1.265, 3.639, -7.96], [-8.813, 3.633, -7.959], [-10.072, 1.461, -7.956], [-6.294, 3.641, -7.956], [0.0, 1.454, -6.419], [-5.034, 1.452, -6.41], [-3.775, 3.634, -6.419], [-1.255, 3.633, -6.419], [-11.33, 3.633, -6.421], [-8.81, 3.636, -6.419], [-2.517, 1.452, -6.416], [-7.548, 1.455, -6.414], [-6.291, 3.632, -6.416], [-10.073, 1.458, -6.418], [-5.034, -0.002, -5.9], [-6.29, 2.182, -5.901], [-11.333, 2.181, -5.905], [-10.07, 0.003, -5.909], [0.003, 0.002, -5.902], [-1.258, 2.18, -5.904], [-8.811, 2.181, -5.909], [-2.516, -0.003, -5.902], [-7.55, 0.0, -5.905], [-3.775, 2.181, -5.903], [-6.294, 2.178, -4.364], [-10.068, -0.0, -4.367], [-5.036, -0.006, -4.361], [-2.516, 0.003, -4.362], [-7.553, 0.0, -4.364], [-12.587, -0.004, -4.361], [-3.777, 2.183, -4.363], [-1.258, 2.186, -4.364], [-11.326, 2.178, -4.368], [-8.81, 2.186, -4.367], [-3.778, 0.729, -3.851], [-5.038, 2.902, -3.849], [-1.256, 0.73, -3.849], [-2.519, 2.91, -3.849], [-11.327, 0.727, -3.85], [0.007, 2.903, -3.848], [-8.811, 0.732, -3.851], [-10.072, 2.907, -3.85], [-6.293, 0.727, -3.851], [-7.549, 2.908, -3.85], [-3.777, 0.727, -2.313], [-5.036, 2.907, -2.313], [-1.259, 0.727, -2.313], [-2.518, 2.907, -2.313], [-11.33, 0.727, -2.313], [0.0, 2.907, -2.313], [-8.812, 0.727, -2.313], [-10.071, 2.907, -2.313], [-6.294, 0.727, -2.313], [-7.553, 2.907, -2.313], [-2.518, 1.454, -1.799], [-3.777, 3.634, -1.799], [0.0, 1.454, -1.799], [-1.259, 3.634, -1.799], [-10.071, 1.454, -1.799], [-11.33, 3.634, -1.799], [-7.553, 1.454, -1.799], [-8.812, 3.634, -1.799], [-5.036, 1.454, -1.799], [-6.294, 3.634, -1.799], [-2.518, 1.454, -0.257], [-3.777, 3.634, -0.257], [0.0, 1.454, -0.257], [-1.259, 3.634, -0.257], [-10.071, 1.454, -0.257], [-11.33, 3.634, -0.257], [-7.553, 1.454, -0.257], [-8.812, 3.634, -0.257], [-5.036, 1.454, -0.257], [-6.294, 3.634, -0.257], [-1.259, 2.18, 0.257], [-2.518, 4.361, 0.257], [-11.33, 2.18, 0.257], [0.0, 4.361, 0.257], [-8.812, 2.18, 0.257], [-10.071, 4.361, 0.257], [-6.294, 2.18, 0.257], [-7.553, 4.361, 0.257], [-3.777, 2.18, 0.257], [-5.036, 4.361, 0.257], [-1.259, 2.18, 1.799], [-2.518, 4.361, 1.799], [-11.33, 2.18, 1.799], [0.0, 4.361, 1.799], [-8.812, 2.18, 1.799], [-10.071, 4.361, 1.799], [-6.294, 2.18, 1.799], [-7.553, 4.361, 1.799], [-3.777, 2.18, 1.799], [-5.036, 4.361, 1.799], [0.0, 2.907, 2.313], [-1.259, 0.727, 2.313], [-10.071, 2.907, 2.313], [-11.33, 0.727, 2.313], [-7.553, 2.907, 2.313], [-8.812, 0.727, 2.313], [-5.036, 2.907, 2.313], [-6.294, 0.727, 2.313], [-2.518, 2.907, 2.313], [-3.777, 0.727, 2.313], [-0.002, 2.909, 3.851], [-1.261, 0.73, 3.85], [-10.069, 2.907, 3.848], [-11.33, 0.728, 3.851], [-7.554, 2.907, 3.848], [-8.813, 0.724, 3.849], [-5.036, 2.906, 3.847], [-6.293, 0.729, 3.85], [-2.519, 2.905, 3.848], [-3.778, 0.727, 3.848], [-5.034, 1.455, 4.364], [-7.555, 1.454, 4.361], [-6.295, 3.633, 4.359], [-8.811, 3.632, 4.36], [-2.521, 1.454, 4.363], [-3.778, 3.633, 4.357], [-12.589, 1.455, 4.364], [-1.263, 3.635, 4.36], [-10.069, 1.455, 4.363], [-11.328, 3.632, 4.36], [-5.032, 1.453, 5.905], [-7.556, 1.451, 5.904], [-6.292, 3.636, 5.902], [-2.517, 1.454, 5.902], [-3.771, 3.632, 5.898], [-12.588, 1.451, 5.906], [-10.071, 1.454, 5.905], [-8.817, 3.637, 5.902], [-1.26, 3.636, 5.902], [-11.329, 3.633, 5.903], [-7.554, -0.004, 6.418], [-2.517, 0.002, 6.417], [-3.774, 2.181, 6.419], [-10.075, 4.363, 6.42], [-8.813, 2.182, 6.418], [-6.295, 2.179, 6.416], [-5.03, 4.358, 6.416], [0.001, -0.002, 6.417], [-1.258, 2.18, 6.414], [-11.33, 2.18, 6.418], [-3.777, 2.185, 7.961], [-7.549, 4.357, 7.962], [-2.518, 4.356, 7.962], [-1.257, 2.184, 7.96], [-6.292, 2.184, 7.961], [-8.807, 2.184, 7.962], [-10.069, 4.36, 7.965], [-5.034, -0.004, 7.959], [-12.588, -0.001, 7.964], [-11.33, 2.183, 7.964], [-1.259, 0.73, 8.438], [-6.291, 0.73, 8.434], [-8.807, 0.73, 8.436], [-5.036, 2.906, 8.445], [-3.777, 0.73, 8.436], [-11.329, 0.73, 8.442], [-7.548, 2.906, 8.444], [0.0, 2.907, 8.448], [-2.516, 2.903, 8.449], [-10.069, 2.904, 8.442], [-5.033, 2.892, 9.548], [-1.263, 0.744, 9.551], [-7.547, 2.895, 9.548], [-6.279, 0.748, 9.547], [-8.79, 0.745, 9.548], [-2.509, 2.901, 9.554], [-12.591, 2.897, 9.553], [-3.786, 0.743, 9.55], [-11.324, 0.74, 9.553], [-10.075, 2.893, 9.546], [-0.292, 0.512, 12.264], [-9.739, 0.512, 12.265], [-3.44, 0.513, 12.256], [-6.591, 0.512, 12.258], [-5.016, 2.696, 12.67], [-1.866, 2.693, 12.686], [-8.168, 2.693, 12.687], [-11.311, 2.694, 12.695], [-5.012, 0.514, 14.646], [-1.868, 0.513, 14.662], [-8.159, 0.513, 14.664], [-11.308, 0.514, 14.671], [-3.441, 2.695, 14.964], [-6.58, 2.695, 14.964], [-0.294, 2.695, 14.971], [-9.73, 2.695, 14.971], [-3.462, 0.525, 17.25], [-6.603, 0.525, 17.25], [-9.752, 0.525, 17.251], [-0.314, 0.525, 17.251], [-1.888, 2.708, 17.591], [-5.034, 2.708, 17.601], [-8.18, 2.708, 17.59], [-11.329, 2.708, 17.586], [-3.45, 2.706, 19.961], [-6.604, 2.706, 19.962], [-9.749, 2.706, 19.965], [-0.302, 2.706, 19.964], [-1.878, 0.525, 19.629], [-5.028, 0.526, 19.639], [-8.177, 0.525, 19.626], [-11.321, 0.525, 19.623]]}, "structure_relaxed_in_r2scan": {"lattice_angstrom": [[0.0, 4.361, 0.0], [-12.589, 0.0, 0.0], [-5.061, -2.0, 39.521]], "species": ["Sc", "Sc", "Sc", "Sc", "Pt", "Pt", "Pt", "Pt", "Pt", "Pt", "Pt", "Pt", "Sc", "Sc", "Sc", "Sc", "H", "H", "H", "H", "H", "H", "H", "H", "H", "H", "C", "C", "C", "C", "C", "C", "C", "C", "C", "C", "C", "C", "C", "C", "C", "C", "C", "C", "C", "C", "C", "C", "C", "C", "C", "C", "C", "C", "C", "C", "C", "C", "C", "C", "C", "C", "C", "C", "C", "C", "C", "C", "C", "C", "C", "C", "C", "C", "C", "C", "C", "C", "C", "C", "C", "C", "C", "C", "C", "C", "C", "C", "C", "C", "C", "C", "C", "C", "C", "C", "C", "C", "C", "C", "C", "C", "C", "C", "C", "C", "C", "C", "C", "C", "C", "C", "C", "C", "C", "C", "C", "C", "C", "C", "C", "C", "C", "C", "C", "C", "C", "C", "C", "C", "C", "C", "C", "C", "C", "C", "C", "C", "C", "C", "C", "C", "C", "C", "C", "C", "C", "C", "C", "C", "C", "C", "C", "C", "C", "C", "C", "C", "C", "C", "C", "C", "C", "C", "C", "C", "C", "C", "C", "C", "C", "C", "C", "C", "C", "C", "C", "C", "C", "C", "C", "C", "C", "C", "C", "C", "C", "C", "C", "C", "C", "C", "C", "C", "C", "C", "C", "C", "C", "C", "C", "C", "C", "C", "C", "C", "C", "C", "C", "C", "C", "C", "C", "C", "C", "C", "C", "C", "C", "C", "C", "C", "C", "C", "C", "C", "H", "H", "H", "H", "H", "H", "H", "H", "H", "H", "Sc", "Sc", "Sc", "Sc", "Pt", "Pt", "Pt", "Pt", "Pt", "Pt", "Pt", "Pt", "Sc", "Sc", "Sc", "Sc", "Sc", "Sc", "Sc", "Sc", "Pt", "Pt", "Pt", "Pt", "Sc", "Sc", "Sc", "Sc", "Pt", "Pt", "Pt", "Pt"], "cartesian_positions_angstrom": [[-10.921, 2.538, -17.139], [-1.604, 2.538, -17.141], [-7.793, 2.537, -17.19], [-4.71, 2.537, -17.202], [0.031, 0.357, -17.142], [-9.342, 0.357, -16.845], [-3.173, 0.357, -16.822], [-6.252, 0.357, -16.876], [0.034, 2.536, -14.958], [-9.384, 2.536, -14.847], [-3.131, 2.536, -14.835], [-6.256, 2.536, -14.842], [-4.697, 0.355, -14.46], [-7.818, 0.355, -14.466], [-1.529, 0.356, -14.527], [-10.987, 0.356, -14.54], [0.007, 4.362, -11.621], [-6.291, 2.182, -11.614], [-11.325, 2.182, -11.624], [-10.057, -0.002, -11.619], [-8.803, 2.182, -11.621], [-7.542, 4.358, -11.614], [-5.036, 4.355, -11.612], [-2.517, 4.356, -11.619], [-1.253, 2.182, -11.619], [-3.777, 2.176, -11.618], [-6.292, 2.177, -10.512], [-11.322, 2.178, -10.52], [-8.804, 2.18, -10.518], [-1.257, 2.176, -10.516], [0.006, 4.36, -10.513], [-3.777, 2.175, -10.514], [-10.062, -0.0, -10.511], [-7.546, 4.358, -10.505], [-2.513, -0.004, -10.511], [-5.033, -0.005, -10.503], [-8.804, 0.729, -10.028], [-1.253, 0.722, -10.027], [-3.772, 0.722, -10.026], [-5.035, 2.901, -10.025], [-11.323, 0.725, -10.028], [-12.583, 2.903, -10.029], [-10.063, 2.905, -10.027], [-2.517, 2.902, -10.026], [-6.289, 0.727, -10.025], [-7.547, 2.904, -10.026], [-5.036, 2.908, -8.477], [-8.811, 0.726, -8.477], [-10.07, 2.906, -8.479], [-2.517, 2.91, -8.478], [-11.325, 0.725, -8.476], [0.003, 2.908, -8.479], [-3.775, 0.727, -8.474], [-7.555, 2.908, -8.478], [-1.255, 0.727, -8.476], [-6.293, 0.727, -8.475], [-12.584, 1.455, -7.963], [-3.777, 3.633, -7.965], [-7.553, 1.454, -7.963], [-5.034, 1.455, -7.963], [-11.327, 3.632, -7.966], [-2.515, 1.456, -7.966], [-1.257, 3.632, -7.966], [-8.813, 3.633, -7.963], [-10.068, 1.455, -7.962], [-6.296, 3.633, -7.963], [0.001, 1.453, -6.42], [-5.035, 1.454, -6.42], [-3.774, 3.632, -6.424], [-1.254, 3.633, -6.424], [-11.325, 3.631, -6.424], [-8.807, 3.63, -6.422], [-2.52, 1.456, -6.424], [-7.55, 1.455, -6.42], [-6.29, 3.631, -6.42], [-10.069, 1.454, -6.421], [-5.032, -0.001, -5.912], [-6.292, 2.18, -5.906], [-11.328, 2.178, -5.908], [-10.066, -0.001, -5.912], [0.006, -0.002, -5.91], [-1.26, 2.179, -5.912], [-8.81, 2.178, -5.908], [-2.515, 0.0, -5.914], [-7.549, -0.0, -5.912], [-3.777, 2.181, -5.91], [-6.296, 2.183, -4.366], [-10.071, -0.002, -4.369], [-5.034, -0.003, -4.37], [-2.516, -0.0, -4.371], [-7.549, -0.002, -4.369], [-12.587, -0.003, -4.368], [-3.781, 2.184, -4.369], [-1.263, 2.184, -4.37], [-11.336, 2.183, -4.367], [-8.816, 2.183, -4.367], [-3.776, 0.73, -3.856], [-5.038, 2.907, -3.852], [-1.257, 0.73, -3.856], [-2.522, 2.907, -3.854], [-11.33, 0.729, -3.855], [-0.005, 2.906, -3.851], [-8.81, 0.727, -3.857], [-10.076, 2.905, -3.853], [-6.29, 0.729, -3.855], [-7.555, 2.906, -3.853], [-3.777, 0.727, -2.313], [-5.036, 2.907, -2.313], [-1.259, 0.727, -2.313], [-2.518, 2.907, -2.313], [-11.33, 0.727, -2.313], [0.0, 2.907, -2.313], [-8.812, 0.727, -2.313], [-10.071, 2.907, -2.313], [-6.294, 0.727, -2.313], [-7.553, 2.907, -2.313], [-2.518, 1.454, -1.799], [-3.777, 3.634, -1.799], [0.0, 1.454, -1.799], [-1.259, 3.634, -1.799], [-10.071, 1.454, -1.799], [-11.33, 3.634, -1.799], [-7.553, 1.454, -1.799], [-8.812, 3.634, -1.799], [-5.036, 1.454, -1.799], [-6.294, 3.634, -1.799], [-2.518, 1.454, -0.257], [-3.777, 3.634, -0.257], [0.0, 1.454, -0.257], [-1.259, 3.634, -0.257], [-10.071, 1.454, -0.257], [-11.33, 3.634, -0.257], [-7.553, 1.454, -0.257], [-8.812, 3.634, -0.257], [-5.036, 1.454, -0.257], [-6.294, 3.634, -0.257], [-1.259, 2.18, 0.257], [-2.518, 4.361, 0.257], [-11.33, 2.18, 0.257], [0.0, 4.361, 0.257], [-8.812, 2.18, 0.257], [-10.071, 4.361, 0.257], [-6.294, 2.18, 0.257], [-7.553, 4.361, 0.257], [-3.777, 2.18, 0.257], [-5.036, 4.361, 0.257], [-1.259, 2.18, 1.799], [-2.518, 4.361, 1.799], [-11.33, 2.18, 1.799], [0.0, 4.361, 1.799], [-8.812, 2.18, 1.799], [-10.071, 4.361, 1.799], [-6.294, 2.18, 1.799], [-7.553, 4.361, 1.799], [-3.777, 2.18, 1.799], [-5.036, 4.361, 1.799], [0.0, 2.907, 2.313], [-1.259, 0.727, 2.313], [-10.071, 2.907, 2.313], [-11.33, 0.727, 2.313], [-7.553, 2.907, 2.313], [-8.812, 0.727, 2.313], [-5.036, 2.907, 2.313], [-6.294, 0.727, 2.313], [-2.518, 2.907, 2.313], [-3.777, 0.727, 2.313], [0.001, 2.912, 3.854], [-1.26, 0.726, 3.854], [-10.07, 2.911, 3.852], [-11.328, 0.728, 3.854], [-7.555, 2.908, 3.854], [-8.813, 0.728, 3.852], [-5.034, 2.908, 3.853], [-6.296, 0.726, 3.854], [-2.519, 2.91, 3.853], [-3.776, 0.725, 3.853], [-5.035, 1.454, 4.364], [-7.554, 1.454, 4.367], [-6.294, 3.632, 4.365], [-8.813, 3.636, 4.363], [-2.518, 1.456, 4.363], [-3.777, 3.633, 4.366], [-12.588, 1.457, 4.361], [-1.26, 3.633, 4.363], [-10.07, 1.458, 4.363], [-11.328, 3.636, 4.364], [-5.035, 1.452, 5.907], [-7.556, 1.452, 5.91], [-6.294, 3.631, 5.908], [-2.518, 1.454, 5.905], [-3.778, 3.634, 5.908], [-12.588, 1.46, 5.904], [-10.071, 1.458, 5.905], [-8.813, 3.635, 5.905], [-1.261, 3.64, 5.905], [-11.328, 3.643, 5.907], [-7.554, -0.002, 6.421], [-2.521, 0.001, 6.421], [-3.776, 2.18, 6.417], [-10.067, 4.367, 6.422], [-8.813, 2.183, 6.42], [-6.295, 2.177, 6.42], [-5.037, 4.36, 6.422], [-0.002, 0.006, 6.419], [-1.261, 2.185, 6.417], [-11.329, 2.187, 6.418], [-3.774, 2.179, 7.965], [-7.552, 4.357, 7.97], [-2.519, 4.362, 7.97], [-1.259, 2.188, 7.967], [-6.294, 2.177, 7.968], [-8.812, 2.184, 7.968], [-10.071, 4.364, 7.972], [-5.035, -0.006, 7.971], [-12.59, 0.007, 7.97], [-11.331, 2.188, 7.967], [-1.262, 0.733, 8.449], [-6.293, 0.723, 8.45], [-8.809, 0.729, 8.45], [-5.034, 2.902, 8.455], [-3.778, 0.726, 8.452], [-11.331, 0.733, 8.452], [-7.55, 2.904, 8.458], [-0.001, 2.915, 8.458], [-2.519, 2.91, 8.457], [-10.071, 2.91, 8.461], [-5.035, 2.9, 9.558], [-1.264, 0.738, 9.558], [-7.553, 2.904, 9.561], [-6.285, 0.726, 9.56], [-8.802, 0.729, 9.56], [-2.512, 2.907, 9.56], [-12.59, 2.912, 9.561], [-3.781, 0.727, 9.562], [-11.332, 0.734, 9.56], [-10.074, 2.907, 9.565], [-0.306, 0.544, 12.406], [-9.734, 0.544, 12.433], [-3.445, 0.544, 12.341], [-6.596, 0.544, 12.356], [-5.016, 2.724, 12.688], [-1.889, 2.724, 12.759], [-8.151, 2.725, 12.792], [-11.319, 2.724, 12.783], [-5.006, 0.543, 14.685], [-1.921, 0.543, 14.832], [-8.119, 0.542, 14.907], [-11.329, 0.543, 14.886], [-3.494, 2.723, 15.054], [-6.525, 2.722, 15.041], [-0.34, 2.722, 15.011], [-9.723, 2.722, 15.011], [-3.509, 0.54, 17.397], [-6.515, 0.54, 17.39], [-9.734, 0.54, 17.313], [-0.335, 0.54, 17.318], [-1.914, 2.72, 17.525], [-5.01, 2.72, 17.928], [-8.129, 2.72, 17.438], [-11.332, 2.72, 17.487], [-3.371, 2.718, 20.066], [-6.684, 2.718, 20.051], [-9.769, 2.718, 19.993], [-0.26, 2.718, 20.009], [-1.803, 0.538, 19.652], [-5.027, 0.538, 20.064], [-8.236, 0.538, 19.584], [-11.314, 0.538, 19.613]]}}], "run_times": ["structure search with the learned potential PET-MAD, 4 runs (158 to 268 atoms): 1,240 to 1,915 s each on 16 vCPUs (AMD EPYC, Intel Xeon).", "r²SCAN relaxation in our DFT code, 2 runs (212 to 268 atoms): 563 to 688 s each on 16 vCPUs (AMD EPYC, Intel Xeon).", "r²SCAN single point in our DFT code, 2 runs (212 to 268 atoms): 1,088 to 1,283 s each on 16 vCPUs (Intel Xeon)."]}